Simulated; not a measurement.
{"material": "amorphous SiO₂/largely crystalline HfO₂ with an oxide layer of 50% Nb and 50% Ta", "family": "dipole layers between amorphous silica and largely crystalline hafnia", "design": {"dopant": "Nb", "codopant": "Ta", "share": 50}, "added_cations_1e14_per_cm2": {"Nb": 3.63, "Ta": 3.63}, "method": "Learned potentials made this structure. NEP89 quenched the two films, and PET-MAD relaxed them, and then, with every mass set to 25 u, melted the middle of the stack at 5000 K, held it at 3200 K for 4.5 ps, cooled it to 1400 K in 9 ps and then to 100 K, and relaxed it. r²SCAN at 500 eV (PAW, Γ point, dipole correction) then relaxed it for up to 12 steps, towards 0.12 eV/Å. Atoms tagged 0 stayed where the potentials put them, and those tagged 2 moved as one body. The undoped stacks' and crystalline oxides' values were calculated beforehand in the DFT code, with the same PAW files. A threshold shift is the vacuum step of a blank, which is the same stack with a layer of HfO₂, less this stack's.", "check_against_measurements": "This method missed its check: for six elements, differences between mean shifts were 0.32 V off, where 0.25 was allowed and predicting no change gives 0.44. That supports a large change's direction, and not its size. The other quantities are unchecked. No measured shift was compared for Nb.", "limits": "There is no silicon channel, gate metal or fixed charge, and the layer was put at the interface by hand. The potentials have no explicit long-range electrostatics. PET-MAD's energies favour large dipoles more than r²SCAN's do, so it probably exaggerates differences between layers. The slab's free faces can set its gap. The melt's height is fixed by an assumed volume for each oxide, which the added thickness mostly repeats.", "note": "This is one small glass. Its step scatters from glass to glass by 0.6 to 1.2 V, depending on the layer, so only the mean of many is a prediction. A state's shares are as the DFT code divides it among the atoms, and another division would give other shares.", "zero_of_the_shifts": "The blank only adds HfO₂ to HfO₂, which should shift nothing, yet its vacuum step lies 0.26 ± 0.05 V from that of the stack with no layer, for an unknown cause. So the zero of these shifts is unsure by about that much, and those from the blank were mostly more negative than the measured ones. This layer's mean shift is negative from the blank and positive from the stack with no layer, so the calculation doesn't show which way it moves a threshold.", "threshold_shift_of_all_cells_V": {"mean": -0.201, "standard_error": 0.067, "cells": 128, "mean_from_the_stack_with_no_layer": 0.063}, "r2SCAN": {"vacuum_step_hafnia_less_silica_eV": -1.89, "slab_gap_eV": 3.405, "highest_filled_state_shares": {"O": 0.96, "Si": 0.0, "Hf": 0.02, "Nb": 0.01, "Ta": 0.01}, "lowest_empty_state_shares": {"O": 0.31, "Si": 0.0, "Hf": 0.02, "Nb": 0.55, "Ta": 0.11}, "threshold_shift_V": 0.245, "largest_force_left_eV_per_angstrom": 0.11, "dopants": {"Nb": {"effective_coordination_number": 4.83, "oxygen_bond_angstrom": 1.95, "share_of_its_oxygens_on_Si": 0.2, "share_of_its_oxygens_on_Hf": 0.6}, "Ta": {"effective_coordination_number": 4.77, "oxygen_bond_angstrom": 1.924, "share_of_its_oxygens_on_Si": 0.26, "share_of_its_oxygens_on_Hf": 0.42}}, "Si_O_Si_bridges": 43, "oxygens_on_one_Si": 10, "O_O_bonds": 0}, "structure_from_the_learned_potentials": {"cell_angstrom": [10.5, 10.5, 30.0], "elements": "O O O O O O Si Si Si O O O Si O Si Si Si Si O O O O O Si O O O Si O O Si O O O Si O O O Si O O Si O O O O O Si Si O Si O O O O O Si O O Si O Si O Si Si Si O O Si O O O O Hf Hf O Hf Hf O O Hf O O O Hf O O O O O O O Hf O Hf O O O O O Hf Hf O O O Hf Hf Hf O Hf O Hf O O O Hf O Hf O O O O O Hf O O O O O Hf O O Hf O Hf O O O Hf O O Hf Hf O Nb O O Nb Ta Nb Nb Ta Ta O O O O O O O O O O Ta O O O O O O O O", "tags": "1100110000001101000110000111010110110110110000010000101110000101010101111222211212222121212221212122212221121111211212122121111222121111111122121111111111111111111111111111", "positions_angstrom": [[2.336, 5.538, 12.973], [3.568, 6.553, 16.271], [2.245, 6.961, 6.048], [9.739, 0.756, 5.261], [9.639, 3.304, 10.16], [6.506, 8.86, 11.856], [4.377, 3.445, 6.829], [8.325, 4.834, 6.609], [2.793, 5.748, 6.976], [3.972, 4.904, 6.197], [1.731, 2.239, 8.899], [9.006, 8.667, 5.589], [10.184, 0.601, 12.137], [3.9, 9.416, 12.597], [6.05, 4.673, 8.837], [7.905, 9.403, 11.154], [5.438, 9.182, 6.665], [8.047, 7.608, 6.386], [8.058, 1.578, 7.032], [3.908, 5.541, 11.019], [4.24, 8.016, 10.458], [2.16, 9.079, 7.798], [0.265, 2.458, 6.838], [9.608, 6.411, 8.62], [4.755, 3.789, 8.389], [7.113, 4.029, 9.883], [8.291, 4.04, 14.813], [0.183, 8.468, 11.299], [3.973, 8.956, 5.99], [10.346, 4.913, 12.543], [6.451, 1.424, 6.91], [7.474, 9.872, 9.663], [5.67, 5.297, 16.721], [10.213, 9.863, 7.468], [1.15, 5.439, 11.819], [1.481, 4.236, 10.734], [1.187, 9.284, 5.391], [5.682, 6.16, 9.304], [3.953, 5.175, 12.637], [9.506, 5.06, 7.722], [9.22, 5.862, 10.083], [8.534, 3.075, 16.088], [5.422, 9.258, 8.308], [1.712, 4.614, 7.448], [3.032, 2.526, 6.715], [6.487, 8.022, 6.259], [5.645, 2.652, 6.197], [4.189, 6.569, 9.746], [9.346, 2.083, 6.172], [3.34, 6.514, 8.289], [2.411, 8.58, 6.262], [6.914, 4.845, 7.456], [2.173, 1.659, 13.621], [8.411, 7.38, 7.995], [9.048, 8.234, 11.269], [0.951, 7.032, 11.376], [0.738, 2.828, 10.219], [0.404, 7.352, 8.392], [8.251, 6.157, 5.672], [1.647, 2.975, 7.47], [6.047, 0.08, 6.106], [4.932, 9.143, 11.4], [5.942, 1.275, 8.442], [8.525, 4.451, 10.598], [10.173, 9.781, 5.847], [5.997, 10.408, 9.259], [8.738, 3.546, 5.688], [5.046, 0.02, 10.552], [0.667, 8.96, 8.412], [0.608, 1.498, 11.137], [0.584, 9.32, 9.967], [10.466, 6.082, 14.704], [3.154, 4.426, 15.071], [2.088, 4.422, 23.207], [9.085, 4.415, 23.213], [0.336, 0.28, 22.915], [0.341, 7.005, 24.308], [5.847, 6.764, 18.53], [4.252, 7.981, 19.388], [7.339, 5.53, 22.928], [7.586, 6.686, 20.945], [7.339, 0.281, 22.922], [5.59, 5.861, 24.739], [0.32, 3.002, 22.724], [3.837, 1.752, 24.308], [9.61, 6.986, 20.619], [2.086, 0.612, 24.725], [2.376, 7.953, 14.347], [5.585, 3.05, 24.692], [2.339, 4.593, 21.087], [2.096, 8.305, 24.671], [3.855, 8.254, 22.719], [0.332, 1.753, 24.307], [4.465, 2.594, 16.48], [3.846, 7.007, 24.307], [7.476, 6.595, 14.43], [9.092, 8.302, 24.685], [5.033, 8.532, 15.001], [2.092, 5.865, 24.731], [2.08, 3.052, 24.674], [5.591, 9.667, 23.203], [0.339, 8.644, 20.53], [9.088, 0.607, 24.733], [3.84, 0.281, 22.913], [5.596, 8.303, 24.683], [7.357, 3.424, 20.382], [3.771, 9.934, 19.899], [5.591, 4.416, 23.215], [7.142, 5.441, 19.407], [3.792, 3.343, 20.307], [0.857, 1.714, 18.096], [2.857, 1.404, 17.653], [5.582, 0.607, 24.73], [2.909, 3.328, 18.44], [1.635, 6.983, 20.405], [7.335, 1.753, 24.315], [5.587, 6.601, 21.255], [9.087, 9.666, 23.206], [3.443, 1.441, 19.966], [9.094, 5.86, 24.736], [3.845, 3.002, 22.726], [9.116, 9.607, 21.099], [3.843, 5.529, 22.923], [7.423, 10.187, 20.133], [4.88, 6.061, 13.628], [6.396, 7.668, 16.869], [0.259, 4.205, 19.196], [9.078, 3.05, 24.69], [7.333, 3.0, 22.73], [2.089, 9.671, 23.199], [8.905, 4.607, 21.147], [0.337, 5.528, 22.922], [3.697, 6.589, 20.766], [2.136, 9.554, 21.056], [0.353, 5.392, 20.669], [5.553, 3.881, 21.13], [1.508, 4.91, 16.849], [5.575, 10.025, 20.943], [0.705, 1.088, 15.003], [4.196, 5.387, 19.165], [0.335, 8.252, 22.722], [7.343, 7.007, 24.314], [3.713, 4.6, 17.021], [7.345, 8.251, 22.724], [5.79, 6.717, 15.349], [0.445, 9.632, 12.422], [8.945, 3.796, 17.483], [6.079, 1.508, 17.502], [3.53, 2.562, 14.466], [1.911, 6.377, 15.196], [0.462, 3.452, 17.508], [0.908, 9.238, 17.18], [3.669, 9.573, 14.456], [7.216, 0.234, 18.218], [10.265, 10.109, 16.01], [9.985, 1.352, 13.519], [2.041, 2.353, 16.002], [5.999, 2.787, 18.816], [10.306, 8.992, 18.667], [8.015, 4.802, 12.123], [7.301, 2.057, 16.115], [4.47, 0.827, 14.572], [4.189, 3.57, 12.929], [8.89, 5.422, 13.76], [2.319, 10.234, 15.805], [4.623, 0.314, 17.924], [8.66, 0.235, 11.688], [7.927, 1.603, 20.37], [2.306, 9.957, 18.365], [1.136, 7.521, 16.62], [7.123, 8.085, 19.593], [10.045, 2.514, 15.845]]}, "structure_after_r2SCAN": {"cell_angstrom": [10.5, 10.5, 30.0], "elements": "O O O O O O Si Si Si O O O Si O Si Si Si Si O O O O O Si O O O Si O O Si O O O Si O O O Si O O Si O O O O O Si Si O Si O O O O O Si O O Si O Si O Si Si Si O O Si O O O O Hf Hf O Hf Hf O O Hf O O O Hf O O O O O O O Hf O Hf O O O O O Hf Hf O O O Hf Hf Hf O Hf O Hf O O O Hf O Hf O O O O O Hf O O O O O Hf O O Hf O Hf O O O Hf O O Hf Hf O Nb O O Nb Ta Nb Nb Ta Ta O O O O O O O O O O Ta O O O O O O O O", "tags": "1100110000001101000110000111010110110110110000010000101110000101010101111222211212222121212221212122212221121111211212122121111222121111111122121111111111111111111111111111", "positions_angstrom": [[2.376, 5.497, 12.947], [3.698, 6.493, 16.193], [2.245, 6.961, 6.048], [9.739, 0.756, 5.261], [9.65, 3.303, 10.146], [6.497, 8.868, 11.85], [4.377, 3.445, 6.829], [8.325, 4.834, 6.609], [2.793, 5.748, 6.976], [3.972, 4.904, 6.197], [1.731, 2.239, 8.899], [9.006, 8.667, 5.589], [10.198, 0.592, 12.141], [3.889, 9.431, 12.568], [6.05, 4.673, 8.837], [7.903, 9.408, 11.164], [5.438, 9.182, 6.665], [8.047, 7.608, 6.386], [8.058, 1.578, 7.032], [3.941, 5.499, 10.991], [4.232, 7.994, 10.464], [2.16, 9.079, 7.798], [0.265, 2.458, 6.838], [9.608, 6.411, 8.62], [4.755, 3.789, 8.389], [7.116, 4.036, 9.888], [8.386, 4.056, 14.869], [0.179, 8.46, 11.3], [3.973, 8.956, 5.99], [10.376, 4.879, 12.532], [6.451, 1.424, 6.91], [7.478, 9.892, 9.675], [5.794, 5.237, 16.635], [10.213, 9.863, 7.468], [1.169, 5.424, 11.808], [1.499, 4.223, 10.722], [1.187, 9.284, 5.391], [5.694, 6.167, 9.29], [3.986, 5.107, 12.602], [9.506, 5.06, 7.722], [9.216, 5.862, 10.082], [8.652, 3.045, 16.101], [5.422, 9.258, 8.308], [1.712, 4.614, 7.448], [3.032, 2.526, 6.715], [6.487, 8.022, 6.259], [5.645, 2.652, 6.197], [4.2, 6.556, 9.734], [9.346, 2.083, 6.172], [3.34, 6.514, 8.289], [2.411, 8.58, 6.262], [6.914, 4.845, 7.456], [2.302, 1.474, 13.631], [8.411, 7.38, 7.995], [9.044, 8.234, 11.275], [0.952, 7.023, 11.389], [0.745, 2.822, 10.212], [0.404, 7.352, 8.392], [8.251, 6.157, 5.672], [1.647, 2.975, 7.47], [6.047, 0.08, 6.106], [4.926, 9.139, 11.378], [5.942, 1.275, 8.442], [8.536, 4.444, 10.597], [10.173, 9.781, 5.847], [5.999, 10.408, 9.256], [8.738, 3.546, 5.688], [5.036, 0.018, 10.538], [0.667, 8.96, 8.412], [0.609, 1.498, 11.14], [0.573, 9.314, 9.968], [10.556, 6.048, 14.672], [3.253, 4.341, 15.026], [2.307, 4.349, 23.181], [9.304, 4.343, 23.187], [0.555, 0.208, 22.89], [0.56, 6.932, 24.283], [6.026, 6.728, 18.497], [4.448, 7.926, 19.371], [7.558, 5.458, 22.903], [7.786, 6.615, 20.898], [7.558, 0.209, 22.896], [5.809, 5.789, 24.714], [0.539, 2.929, 22.699], [4.056, 1.68, 24.282], [9.815, 6.927, 20.645], [2.305, 0.54, 24.7], [2.439, 7.917, 14.321], [5.804, 2.977, 24.667], [2.561, 4.525, 21.053], [2.315, 8.232, 24.646], [4.074, 8.182, 22.694], [0.551, 1.681, 24.282], [4.582, 2.54, 16.444], [4.065, 6.935, 24.282], [7.53, 6.592, 14.387], [9.311, 8.23, 24.66], [5.076, 8.488, 14.918], [2.311, 5.793, 24.706], [2.299, 2.979, 24.649], [5.81, 9.594, 23.178], [0.543, 8.581, 20.51], [9.307, 0.534, 24.707], [4.06, 0.209, 22.888], [5.815, 8.231, 24.657], [7.555, 3.369, 20.322], [3.957, 9.878, 19.878], [5.81, 4.344, 23.19], [7.329, 5.384, 19.364], [4.023, 3.28, 20.238], [0.986, 1.656, 18.09], [2.984, 1.349, 17.648], [5.802, 0.534, 24.705], [3.053, 3.287, 18.406], [1.842, 6.926, 20.378], [7.554, 1.681, 24.289], [5.789, 6.558, 21.232], [9.306, 9.594, 23.18], [3.626, 1.386, 19.917], [9.313, 5.787, 24.711], [4.064, 2.93, 22.701], [9.326, 9.557, 21.084], [4.062, 5.456, 22.898], [7.632, 10.125, 20.118], [4.936, 5.973, 13.59], [6.445, 7.646, 16.824], [0.443, 4.196, 19.151], [9.298, 2.978, 24.665], [7.552, 2.927, 22.704], [2.308, 9.598, 23.174], [9.112, 4.526, 21.114], [0.556, 5.455, 22.897], [3.898, 6.509, 20.73], [2.345, 9.493, 21.041], [0.566, 5.332, 20.652], [5.773, 3.832, 21.108], [1.641, 4.858, 16.817], [5.781, 9.977, 20.913], [0.782, 1.029, 14.996], [4.405, 5.327, 19.124], [0.554, 8.18, 22.697], [7.562, 6.934, 24.289], [3.837, 4.548, 16.957], [7.564, 8.179, 22.699], [5.826, 6.679, 15.304], [0.451, 9.619, 12.426], [9.058, 3.697, 17.531], [6.209, 1.43, 17.471], [3.629, 2.48, 14.443], [1.982, 6.35, 15.15], [0.611, 3.395, 17.482], [1.027, 9.189, 17.189], [3.729, 9.575, 14.424], [7.341, 0.182, 18.207], [10.364, 10.082, 16.049], [10.052, 1.341, 13.533], [2.151, 2.282, 15.978], [6.09, 2.686, 18.821], [10.428, 8.895, 18.669], [8.045, 4.764, 12.141], [7.445, 1.994, 16.101], [4.626, 0.772, 14.586], [4.204, 3.489, 12.865], [8.93, 5.414, 13.754], [2.413, 10.178, 15.828], [4.746, 0.244, 17.879], [8.664, 0.231, 11.724], [8.13, 1.55, 20.294], [2.43, 9.894, 18.38], [1.266, 7.477, 16.613], [7.325, 8.027, 19.558], [10.173, 2.52, 15.816]]}, "run_times": ["melt and quench of 2 cells with the learned potential PET-MAD, 64 runs (172 atoms): 2,566 to 5,999 s each on 4 vCPUs (AMD EPYC, Intel Xeon).", "r²SCAN relaxation, 128 runs (172 atoms): 135 to 1,030 s each on 16 vCPUs (AMD EPYC, Intel Xeon).", "HSE06 single point, 4 runs (172 atoms): 442 to 1,088 s each on 16 vCPUs (AMD EPYC, Intel Xeon)."]}